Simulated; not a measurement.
{"molecule": "WClBr3", "what": "How tribromochlorotungsten ionises, takes up an electron and breaks into ions, in the gas", "formula": "Br3ClW", "about": "Each species is calculated as one molecule in vacuum, in its lowest form found. Molecules are chosen to fill series, and some have never been made.", "series": ["The ions of MClBr3, in the gas", "The ions of WClₙBr3, in the gas", "The ions of WCl₄₋ₙBrₙ, in the gas", "The ions of WClBrₙ, in the gas", "Ions by the loss of Cl from MClBr3, in the gas", "Ions by the loss of Cl from WCl₄₋ₙBrₙ, in the gas", "Ions by the loss of Cl from WClBrₙ, in the gas", "Ions by the loss of Br from MClBr3, in the gas", "Ions by the loss of Br from WClₙBr3, in the gas", "Ions by the loss of Br from WCl₄₋ₙBrₙ, in the gas", "Ions by the loss of Br from WClBrₙ, in the gas"], "method": {"program": "PySCF 2.15.1, with density fitting. Our own code converges most of its orbitals, by direct minimisation, moves the atoms, and does some of its sums in a faster order.", "structures": "Relaxed in ωB97X-D3(BJ) and def2-TZVP (def2-SVP on C and H past 12 atoms), with core potentials beyond Kr, and with diffuse s and p functions for an anion. Differences of its forces gave the harmonic vibrations. Hirshfeld's charges and spins rest on spherical, spin-restricted Hartree–Fock atoms in their ground configurations, with fractional fillings.", "search": "A neutral's shapes, conformers and spins were searched with the learned potential OrbMol-v2, and then with DFT. Each ion was relaxed in its likely spins, first in def2-SVP, from the neutral's structure, from forms that the potential proposed and, with up to 8 atoms, from stretched and bent ones. It's the lowest form that any start reached, even if its bonds changed. Other isomers weren't searched for, and may lie lower.", "energies": "Differences of single points on those structures, with all electrons and scalar relativity (X2C), in x2c-TZVPPall with diffuse s, p and d functions (on H, x2c-TZVPall with a diffuse s). Each electronic state is the lowest found in ωB97X-D3(BJ), and the other methods start from it. Open shells are unrestricted, and so is a singlet where that was found to lower it. The main method is ωB97M-V, whose VV10 term is added after convergence, and B2GP-PLYP is a double hybrid. Each species has the spin that is lowest in ωB97M-V, unless all three other functionals put another lower. PBE0, and r²SCAN more so, tend to spread a hole or an extra electron too widely, which makes such ions too stable. An anion counts only if it holds its electron, in ωB97M-V and at its own structure, since the energy of one that doesn't depends on the basis.", "CCSD(T)": "On BHandHLYP's determinant of the same state, in x2c-QZVPPall with diffuse s to f functions (on H, x2c-TZVPPall with diffuse s and p). The empty orbitals are cut to the natural ones with fillings over about 10⁻⁴, and MP2 adds the rest. The valence is correlated, with the outer core of groups 1 to 12 and the filled d shell of groups 13 and 14. It isn't extrapolated to a complete basis.", "shared_terms": "Every method's value includes the same spin–orbit shift, from two-component X2C with Boettger's screening, in a split-valence basis, with 30% exact and 70% non-collinear Slater exchange, whose spin part is scaled where a transition metal's spin would otherwise change. In tests that scaling itself lowered a state by up to 0.14 eV (2% of an ionisation energy), and which states had it isn't recorded. The shift can also miss much of a degenerate level's lowering, which matters most in small radicals of heavy metals. Adiabatic values and thresholds are for 0 K, with the same unscaled zero-point energies. Vertical ones have none. An affinity is positive where the anion lies below the neutral.", "neutrals_whose_search_was_refined_in_PBE0-D3(BJ)_in_dft": ["WBr3"]}, "checks_against_measurements": ["On 24 measured vertical ionisation energies of transition metals' compounds (d⁰ and d¹⁰ halides and oxides, metallocenes and two carbonyls), ωB97M-V is off by a mean of 0.22 eV (2.3%), which passes the limit of 5% that was set beforehand, as do its trends. It had no case like this one, so this counts as unchecked.", "On 23 measured adiabatic ionisation energies of transition metals' compounds (small oxides, carbonyls, Cp compounds and three monofluorides), ωB97M-V is off by a mean of 0.22 eV (2.9%), which passes the limit of 5% that was set beforehand, as do its trends. It had no case like this one, so this counts as unchecked.", "On 36 measured adiabatic electron affinities of transition metals' compounds (mostly oxides and carbonyls, with only two halides), ωB97M-V is off by a mean of 0.20 eV (9.8%), which passes the limit of 12% that was set beforehand, as do its trends. It had no case like this one, so this counts as unchecked.", "On 14 measured vertical detachment energies (two thirds of them of metal halides' closed-shell anions), ωB97M-V is off by a mean of 0.13 eV (2.7%), but that is too few to judge. It gave no value for 1 more. Its mean signed error is -2.0%, and its largest is 0.22 eV. Its differences between related molecules are 17% off, and 5 of the 5 that are clearly not zero have the right sign. The other methods' mean errors are PBE0-D3(BJ) 11.1% on 14, r²SCAN-D4 15.0% on 14, B2GP-PLYP-D3(BJ) 5.4% on 14, CCSD(T) 1.2% on 14.", "On 16 measured thresholds of dissociative ionisation (of halomethanes, three hydrides and three carbonyls), ωB97M-V is off by a mean of 0.25 eV (2.1%), which passes the limit of 3% that was set beforehand, as do its trends. It had no case like this one, so this counts as unchecked.", "Vertical affinities and the other thresholds have no check of their own."], "check_of_the_search": "120 of these molecules, of up to 25 atoms, were drawn at random and calculated again from other starts, with twice the search. Of 63 main-group ones, 59 kept their ionisation energies and adiabatic affinity within 0.05 eV (about 0.5% of an ionisation energy), and in 1 a value changed by over 0.2 eV or only one search found the ion. Of 57 with a transition metal, 54 kept their ionisation energies and adiabatic affinity within 0.05 eV (about 0.5% of an ionisation energy), and in none a value changed by over 0.2 eV or only one search found the ion.", "check_in_a_second_code": "Psi4 1.11 repeated ωB97M-V's single points for 56 small molecules drawn at random, from its own first guess and with no search for the electronic state. Of 99 adiabatic ionisation energies and affinities, 88 agree within 0.02 eV (about 0.2% of an ionisation energy, or 1% of an affinity), and 9 differ by over 0.1 eV. In 8 of those Psi4's total energies are the higher, as they would be if it stopped in a higher state. The median difference is 0.3 meV. ", "doubts": ["Some of these results are doubtful; see the notes after them."], "ionisation": {"vertical_ionisation_energy": {"eV": {"ωB97M-V": 8.25, "PBE0-D3(BJ)": 8.04, "r²SCAN-D4": 7.88, "B2GP-PLYP-D3(BJ)": 7.81, "CCSD(T)": 7.98}, "agreement": "They agree on its sign, and span 0.44 eV (5% of ωB97M-V's).", "of_which_eV": {"spin–orbit": -0.01}}, "adiabatic_ionisation_energy": {"eV": {"ωB97M-V": 8.05, "PBE0-D3(BJ)": 7.85, "r²SCAN-D4": 7.73, "B2GP-PLYP-D3(BJ)": 7.68, "CCSD(T)": 7.88}, "agreement": "They agree on its sign, and span 0.37 eV (5% of ωB97M-V's).", "of_which_eV": {"zero-point": 0.01, "spin–orbit": -0.01}}, "the_ion's_relaxation_from_the_neutral's_structure_in_ωB97M-V_eV": -0.21, "the_orbital_that_is_emptied_in_ωB97M-V": {"percent_on": {"W 5d": 61, "Br 4p": 28, "Cl 3p": 8}, "rms_radius_Å": 1.8, "without_that_electron_it_is_a": "doublet"}}, "attachment": {"vertical_electron_affinity": {"eV": {"ωB97M-V": 1.85, "PBE0-D3(BJ)": 1.71, "r²SCAN-D4": 1.53, "B2GP-PLYP-D3(BJ)": 1.59, "CCSD(T)": 1.74}, "agreement": "They agree on its sign, and span 0.32 eV (17% of ωB97M-V's).", "of_which_eV": {"spin–orbit": 0.11}}, "adiabatic_electron_affinity": {"eV": {"ωB97M-V": 2.43, "PBE0-D3(BJ)": 2.23, "r²SCAN-D4": 2.06, "B2GP-PLYP-D3(BJ)": 2.16, "CCSD(T)": 2.36}, "agreement": "They agree on its sign, and span 0.37 eV (15% of ωB97M-V's).", "of_which_eV": {"zero-point": 0.02, "spin–orbit": -0.02}}, "anion's_vertical_detachment_energy": {"eV": {"ωB97M-V": 2.97, "PBE0-D3(BJ)": 2.79, "r²SCAN-D4": 2.58, "B2GP-PLYP-D3(BJ)": 2.69, "CCSD(T)": 2.84}, "agreement": "They agree on its sign, and span 0.39 eV (13% of ωB97M-V's).", "of_which_eV": {"spin–orbit": -0.03}}, "the_ion's_relaxation_from_the_neutral's_structure_in_ωB97M-V_eV": -0.69, "the_extra_electron's_orbital_in_the_relaxed_anion_in_ωB97M-V": {"percent_on": {"W 5d": 70, "Br 4p": 20, "Cl 3p": 6}, "rms_radius_Å": 1.8, "without_that_electron_it_is_a": "triplet"}}, "breaking": {"a_threshold_is": "The least energy that an electron has to bring, for two parts at rest in their lowest forms. An ion can appear later than that, since no barrier or rate of breaking is calculated, and attachment happens only at the molecule's resonances, which aren't calculated either. A negative threshold means that the step gives out energy. To break a bond into neutrals or an ion pair, an electron usually has to excite the molecule first, which can take several eV more than the energy given. Only the breaks that are listed were calculated, and another, such as one within a ligand or the loss of H2 or HX, may need less.", "breaks": [{"parts": [{"species": "WBr3", "name": "tungsten tribromide", "spins": {"WBr3": "quartet", "WBr3⁺": "triplet", "WBr3⁻": "quintet"}, "in_ωB97M-V_eV": {"adiabatic ionisation energy": 8.1, "adiabatic electron affinity": 2.11}}, {"species": "Cl", "name": "chlorine atom", "spins": {"Cl": "doublet", "Cl⁺": "triplet", "Cl⁻": "singlet"}, "in_ωB97M-V_eV": {"adiabatic ionisation energy": 12.99, "adiabatic electron affinity": 3.59}}], "thresholds": [{"bond dissociation energy at 0 K": "WClBr3 → WBr3 + Cl", "eV": {"ωB97M-V": 3.84, "PBE0-D3(BJ)": 3.9, "r²SCAN-D4": 4.08, "B2GP-PLYP-D3(BJ)": 4.01, "CCSD(T)": 3.8}, "agreement": "They agree on its sign, and span 0.28 eV (7% of ωB97M-V's).", "of_which_eV": {"zero-point": -0.04, "spin–orbit": -0.01}}, {"dissociative ionisation": "e⁻ + WClBr3 → WBr3⁺ + Cl + 2 e⁻", "eV": {"ωB97M-V": 11.94, "PBE0-D3(BJ)": 11.86, "r²SCAN-D4": 11.87, "B2GP-PLYP-D3(BJ)": 11.83, "CCSD(T)": 11.78}, "agreement": "They agree on its sign, and span 0.16 eV (1% of ωB97M-V's).", "of_which_eV": {"zero-point": -0.03, "spin–orbit": -0.12}, "dissociation_energy_of_WClBr3⁺_into_these_in_ωB97M-V_eV": 3.89}, {"dissociative ionisation": "e⁻ + WClBr3 → WBr3 + Cl⁺ + 2 e⁻", "eV": {"ωB97M-V": 16.83, "PBE0-D3(BJ)": 16.88, "r²SCAN-D4": 17.11, "B2GP-PLYP-D3(BJ)": 16.89, "CCSD(T)": 16.7}, "agreement": "They agree on its sign, and span 0.41 eV (2% of ωB97M-V's).", "of_which_eV": {"zero-point": -0.04, "spin–orbit": 0.02}, "dissociation_energy_of_WClBr3⁺_into_these_in_ωB97M-V_eV": 8.77}, {"dissociative attachment": "e⁻ + WClBr3 → WBr3⁻ + Cl", "eV": {"ωB97M-V": 1.73, "PBE0-D3(BJ)": 1.88, "r²SCAN-D4": 2.13, "B2GP-PLYP-D3(BJ)": 2.06, "CCSD(T)": 1.7}, "agreement": "They agree on its sign, and span 0.43 eV (25% of ωB97M-V's).", "of_which_eV": {"zero-point": -0.05, "spin–orbit": 0.01}, "dissociation_energy_of_WClBr3⁻_into_these_in_ωB97M-V_eV": 4.16}, {"dissociative attachment": "e⁻ + WClBr3 → WBr3 + Cl⁻", "eV": {"ωB97M-V": 0.26, "PBE0-D3(BJ)": 0.38, "r²SCAN-D4": 0.51, "B2GP-PLYP-D3(BJ)": 0.5, "CCSD(T)": 0.27}, "agreement": "They agree on its sign, and span 0.25 eV (96% of ωB97M-V's).", "of_which_eV": {"zero-point": -0.04, "spin–orbit": 0.03}, "dissociation_energy_of_WClBr3⁻_into_these_in_ωB97M-V_eV": 2.69}, {"ion pair": "e⁻ + WClBr3 → WBr3⁺ + Cl⁻ + e⁻", "eV": {"ωB97M-V": 8.36, "PBE0-D3(BJ)": 8.34, "r²SCAN-D4": 8.3, "B2GP-PLYP-D3(BJ)": 8.32, "CCSD(T)": 8.26}, "agreement": "They agree on its sign, and span 0.10 eV (1% of ωB97M-V's).", "of_which_eV": {"zero-point": -0.03, "spin–orbit": -0.08}}]}, {"parts": [{"species": "WClBr2", "name": "dibromochlorotungsten", "spins": {"WClBr2": "quartet", "WClBr2⁺": "triplet", "WClBr2⁻": "quintet"}, "in_ωB97M-V_eV": {"adiabatic ionisation energy": 8.15, "adiabatic electron affinity": 2.04}}, {"species": "Br", "name": "bromine atom", "spins": {"Br": "doublet", "Br⁺": "triplet", "Br⁻": "singlet"}, "in_ωB97M-V_eV": {"adiabatic ionisation energy": 11.71, "adiabatic electron affinity": 3.23}}], "thresholds": [{"bond dissociation energy at 0 K": "WClBr3 → WClBr2 + Br", "eV": {"ωB97M-V": 3.13, "PBE0-D3(BJ)": 3.29, "r²SCAN-D4": 3.47, "B2GP-PLYP-D3(BJ)": 3.43, "CCSD(T)": 3.17}, "agreement": "They agree on its sign, and span 0.34 eV (11% of ωB97M-V's).", "of_which_eV": {"zero-point": -0.03, "spin–orbit": -0.11}}, {"dissociative ionisation": "e⁻ + WClBr3 → WClBr2⁺ + Br + 2 e⁻", "eV": {"ωB97M-V": 11.28, "PBE0-D3(BJ)": 11.32, "r²SCAN-D4": 11.34, "B2GP-PLYP-D3(BJ)": 11.35, "CCSD(T)": 11.23}, "agreement": "They agree on its sign, and span 0.12 eV (1% of ωB97M-V's).", "of_which_eV": {"zero-point": -0.02, "spin–orbit": -0.22}, "dissociation_energy_of_WClBr3⁺_into_these_in_ωB97M-V_eV": 3.23}, {"dissociative ionisation": "e⁻ + WClBr3 → WClBr2 + Br⁺ + 2 e⁻", "eV": {"ωB97M-V": 14.84, "PBE0-D3(BJ)": 15.04, "r²SCAN-D4": 15.28, "B2GP-PLYP-D3(BJ)": 15.11, "CCSD(T)": 14.85}, "agreement": "They agree on its sign, and span 0.44 eV (3% of ωB97M-V's).", "of_which_eV": {"zero-point": -0.03, "spin–orbit": -0.16}, "dissociation_energy_of_WClBr3⁺_into_these_in_ωB97M-V_eV": 6.78}, {"dissociative attachment": "e⁻ + WClBr3 → WClBr2⁻ + Br", "eV": {"ωB97M-V": 1.09, "PBE0-D3(BJ)": 1.34, "r²SCAN-D4": 1.58, "B2GP-PLYP-D3(BJ)": 1.54, "CCSD(T)": 1.14}, "agreement": "They agree on its sign, and span 0.49 eV (45% of ωB97M-V's).", "of_which_eV": {"zero-point": -0.04, "spin–orbit": -0.09}, "dissociation_energy_of_WClBr3⁻_into_these_in_ωB97M-V_eV": 3.52}, {"dissociative attachment": "e⁻ + WClBr3 → WClBr2 + Br⁻", "eV": {"ωB97M-V": -0.1, "PBE0-D3(BJ)": 0.03, "r²SCAN-D4": 0.14, "B2GP-PLYP-D3(BJ)": 0.2, "CCSD(T)": -0.09}, "agreement": "They disagree on its sign, and span 0.30 eV (300% of ωB97M-V's).", "of_which_eV": {"zero-point": -0.03, "spin–orbit": 0.05}, "dissociation_energy_of_WClBr3⁻_into_these_in_ωB97M-V_eV": 2.33}, {"ion pair": "e⁻ + WClBr3 → WClBr2⁺ + Br⁻ + e⁻", "eV": {"ωB97M-V": 8.05, "PBE0-D3(BJ)": 8.06, "r²SCAN-D4": 8.02, "B2GP-PLYP-D3(BJ)": 8.11, "CCSD(T)": 7.97}, "agreement": "They agree on its sign, and span 0.14 eV (2% of ωB97M-V's).", "of_which_eV": {"zero-point": -0.02, "spin–orbit": -0.06}}]}], "notes": ["In ωB97M-V the lowest dissociative ionisation here is e⁻ + WClBr3 → WClBr2⁺ + Br + 2 e⁻, at 11.28 eV. It's the lowest in the other methods too.", "In ωB97M-V the lowest dissociative attachment here is e⁻ + WClBr3 → WClBr2 + Br⁻, at -0.10 eV. It's the lowest in the other methods too."]}, "structures": [{"species": "WClBr3", "spin": "triplet", "⟨S²⟩_in_ωB97M-V": 2.01, "spins_relaxed": ["singlet", "triplet"], "electronic_energies_of_other_low_spins_over_this_one_eV": {"singlet": {"ωB97M-V": 0.31, "PBE0-D3(BJ)": 0.32, "r²SCAN-D4": 0.37, "B2GP-PLYP-D3(BJ)": 0.32, "note": "This is a mixture of spins (⟨S²⟩ is 1.00 in ωB97M-V), so the pure singlet's gap may differ much. It's probably about twice as large."}}, "starts_relaxed": {"by the learned potential": 22, "by DFT": 10}, "in_ωB97X-D3(BJ)": {"parts": [{"part": "W", "count": 1, "Hirshfeld_charge_e": 0.39, "Hirshfeld_spin": 1.49}, {"part": "Cl", "count": 1, "distances_Å": {"W–Cl": 2.24}, "Hirshfeld_charge_e": -0.11, "Hirshfeld_spin": 0.12}, {"part": "Br", "count": 3, "distances_Å": {"W–Br": 2.38}, "Hirshfeld_charge_e": -0.09, "Hirshfeld_spin": 0.13}], "angles_degrees": {"Br–W–Br": [109], "Br–W–Cl": [110]}, "zero_point_energy_eV": 0.101, "harmonic_wavenumbers_cm⁻¹": "56 56 66 78 79 272 300 301 422", "atoms_Å": "W 0.000 0.000 0.000; Cl 0.431 -2.044 -0.806; Br -2.327 0.236 0.441; Br 0.649 1.663 -1.574; Br 1.200 0.361 2.023"}}, {"species": "WClBr3⁺", "spin": "doublet", "⟨S²⟩_in_ωB97M-V": 0.76, "spins_relaxed": ["doublet", "quartet"], "starts_relaxed": {"by the learned potential": 26, "by DFT": 10}, "in_ωB97X-D3(BJ)": {"parts": [{"part": "W", "count": 1, "Hirshfeld_charge_e": 0.53, "Hirshfeld_spin": 0.72}, {"part": "Cl", "count": 1, "distances_Å": {"W–Cl": 2.179}, "Hirshfeld_charge_e": 0.07, "Hirshfeld_spin": 0.06}, {"part": "Br", "count": 3, "distances_Å": {"W–Br": 2.314}, "Hirshfeld_charge_e": 0.14, "Hirshfeld_spin": 0.06}], "angles_degrees": {"Br–W–Br": [107, 112], "Br–W–Cl": [107, 108, 116]}, "zero_point_energy_eV": 0.116, "harmonic_wavenumbers_cm⁻¹": "62 63 80 96 98 307 336 347 477", "atoms_Å": "W 0.000 0.000 0.000; Cl 0.544 -1.961 -0.777; Br -2.250 0.309 0.444; Br 0.608 1.574 -1.584; Br 1.134 0.296 1.995"}}, {"species": "WClBr3⁻", "spin": "quartet", "⟨S²⟩_in_ωB97M-V": 3.76, "spins_relaxed": ["doublet", "quartet"], "electronic_energies_of_other_low_spins_over_this_one_eV": {"doublet": {"ωB97M-V": 0.36, "PBE0-D3(BJ)": 0.4, "r²SCAN-D4": 0.31, "B2GP-PLYP-D3(BJ)": 0.36, "note": "This is a mixture of spins (⟨S²⟩ is 1.29 in ωB97M-V), so the pure doublet's gap may differ much."}}, "starts_relaxed": {"by the learned potential": 44, "by DFT": 20}, "in_ωB97X-D3(BJ)": {"parts": [{"part": "W", "count": 1, "Hirshfeld_charge_e": 0.2, "Hirshfeld_spin": 2.44}, {"part": "Cl", "count": 1, "distances_Å": {"W–Cl": 2.332}, "Hirshfeld_charge_e": -0.3, "Hirshfeld_spin": 0.14}, {"part": "Br", "count": 3, "distances_Å": {"W–Br": 2.48}, "Hirshfeld_charge_e": -0.31, "Hirshfeld_spin": 0.14}], "angles_degrees": {"Br–W–Br": [92, 118, 119], "Br–W–Cl": [91, 120]}, "zero_point_energy_eV": 0.084, "harmonic_wavenumbers_cm⁻¹": "18 43 50 82 112 223 235 252 346", "atoms_Å": "W 0.000 0.000 0.000; Cl -0.048 -2.178 -0.831; Br -2.467 0.005 0.247; Br 1.047 1.805 -1.333; Br 1.416 0.531 1.962"}}], "notes_on_the_results": {"doubts": ["The singlet of WBr3⁺ lies too close to its triplet to be sure of its spin.", "The singlet of WClBr2⁺ lies too close to its triplet to be sure of its spin."]}, "run_times": ["search over shapes, conformers and spins, with the learned potential OrbMol-v2, 2 runs (4 to 5 atoms): 14 to 21 s each on 4 vCPUs (AMD EPYC).", "ωB97X-D3(BJ) relaxations of a neutral species, with its vibrations, and its single points in four functionals and with spin–orbit coupling, and its ions at that structure, its Hartree–Fock orbitals and its dipole in small fields, in PySCF, 3 runs (4 to 5 atoms): 1,256 to 3,060 s each on 8 vCPUs (AMD EPYC).", "CCSD(T) in a quadruple-zeta basis, in PySCF, 18 runs (4 to 5 atoms): 566 to 3,958 s each on 16 vCPUs (AMD EPYC).", "search over the ions' shapes, conformers and spins, with the learned potential OrbMol-v2, 3 runs (4 to 5 atoms): 29 to 32 s each on 4 vCPUs (AMD EPYC).", "ωB97X-D3(BJ) relaxations of a cation, with its vibrations, and its single points in four functionals and with spin–orbit coupling, in PySCF, 3 runs (4 to 5 atoms): 1,195 to 2,468 s each on 8 vCPUs (AMD EPYC).", "ωB97X-D3(BJ) relaxations of an anion, with its vibrations, and its single points in four functionals and with spin–orbit coupling, in PySCF, 3 runs (4 to 5 atoms): 1,376 to 5,059 s each on 8 vCPUs (AMD EPYC).", "ωB97X-D3(BJ) relaxations of a neutral species, with its vibrations, and its single points in four functionals and with spin–orbit coupling, and its ions at that structure, its Hartree–Fock orbitals and its dipole in small fields, in PySCF, 2 runs (1 atoms): 18 to 20 s each on 4 vCPUs (AMD EPYC).", "CCSD(T) in a quadruple-zeta basis, in PySCF, 6 runs (1 atoms): 6 to 16 s each on 4 vCPUs (AMD EPYC).", "ωB97X-D3(BJ) relaxations of a cation, with its vibrations, and its single points in four functionals and with spin–orbit coupling, in PySCF, 2 runs (1 atoms): 14 to 17 s each on 4 vCPUs (AMD EPYC).", "ωB97X-D3(BJ) relaxations of an anion, with its vibrations, and its single points in four functionals and with spin–orbit coupling, in PySCF, 2 runs (1 atoms): 13 to 22 s each on 4 vCPUs (AMD EPYC)."]}